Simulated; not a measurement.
{"material": "amorphous SiO₂/largely crystalline HfO₂ with an oxide layer of 75% In and 25% Sr", "family": "dipole layers between amorphous silica and largely crystalline hafnia", "design": {"dopant": "In", "codopant": "Sr", "share": 25}, "added_cations_1e14_per_cm2": {"In": 5.44, "Sr": 1.81}, "method": "Learned potentials made this structure. NEP89 quenched the two films, and PET-MAD relaxed them, and then, with every mass set to 25 u, melted the middle of the stack at 5000 K, held it at 3200 K for 4.5 ps, cooled it to 1400 K in 9 ps and then to 100 K, and relaxed it. r²SCAN at 500 eV (PAW, Γ point, dipole correction) then relaxed it for up to 12 steps, towards 0.12 eV/Å. Atoms tagged 0 stayed where the potentials put them, and those tagged 2 moved as one body. The undoped stacks' and crystalline oxides' values were calculated beforehand in the DFT code, with the same PAW files. A threshold shift is the vacuum step of a blank, which is the same stack with a layer of HfO₂, less this stack's.", "check_against_measurements": "This method missed its check: for six elements, differences between mean shifts were 0.32 V off, where 0.25 was allowed and predicting no change gives 0.44. That supports a large change's direction, and not its size. The other quantities are unchecked. No measured shift was compared for In. Measured with Sr alone, in other stacks: the most negative of five caps of unknown dose (Kirsch et al., Applied Physics Letters, 2008), whose shifts were 0.25 to 0.6 V in size (Sivasubramani et al., VLSI Symposium 2007).", "limits": "There is no silicon channel, gate metal or fixed charge, and the layer was put at the interface by hand. The potentials have no explicit long-range electrostatics. PET-MAD's energies favour large dipoles more than r²SCAN's do, so it probably exaggerates differences between layers. The slab's free faces can set its gap. The melt's height is fixed by an assumed volume for each oxide, which the added thickness mostly repeats.", "note": "This is one small glass. Its step scatters from glass to glass by 0.6 to 1.2 V, depending on the layer, so only the mean of many is a prediction. A state's shares are as the DFT code divides it among the atoms, and another division would give other shares.", "zero_of_the_shifts": "The blank only adds HfO₂ to HfO₂, which should shift nothing, yet its vacuum step lies 0.26 ± 0.05 V from that of the stack with no layer, for an unknown cause. So the zero of these shifts is unsure by about that much, and those from the blank were mostly more negative than the measured ones.", "threshold_shift_of_all_cells_V": {"mean": -0.549, "standard_error": 0.076, "cells": 127, "mean_from_the_stack_with_no_layer": -0.278}, "r2SCAN": {"vacuum_step_hafnia_less_silica_eV": -0.398, "slab_gap_eV": 1.812, "highest_filled_state_shares": {"Si": 0.0, "O": 0.94, "Hf": 0.06, "Sr": 0.0, "In": 0.0}, "lowest_empty_state_shares": {"Si": 0.01, "O": 0.55, "Hf": 0.07, "Sr": 0.01, "In": 0.35}, "threshold_shift_V": -0.454, "largest_force_left_eV_per_angstrom": 0.207, "dopants": {"In": {"effective_coordination_number": 4.49, "oxygen_bond_angstrom": 2.116, "share_of_its_oxygens_on_Si": 0.32, "share_of_its_oxygens_on_Hf": 0.63}, "Sr": {"effective_coordination_number": 5.11, "oxygen_bond_angstrom": 2.618, "share_of_its_oxygens_on_Si": 0.67, "share_of_its_oxygens_on_Hf": 0.42}}, "Si_O_Si_bridges": 44, "oxygens_on_one_Si": 8, "O_O_bonds": 0}, "structure_from_the_learned_potentials": {"cell_angstrom": [10.5, 10.5, 29.0], "elements": "Si O Si O O O O O O Si O O O O Si Si O Si O Si O O O O Si O Si Si O O Si O O Si Si Si O O O Si O Si O O O Si Si Si Si O O O O O O O O O O O Si Si O O Si O O Si O O O O O O O Hf Hf O O Hf O O O Hf O O Hf O Hf O O Hf O Hf O O Hf Hf O O Hf O O Hf O O O O Hf Hf Hf O O O O O Hf O Hf O O O O O O O O Hf Hf O O O Hf Hf Hf O O O O O O Hf Hf O Sr In O In In O O In O O O O In O Sr O O In O", "tags": "0001010000110101000111100111100111110110010100100001100100011101111000111121211111212121212121111122121121212222111221222221121112212212122212221111111111111111111", "positions_angstrom": [[9.522, 5.212, 6.395], [1.116, 10.161, 7.605], [8.882, 2.516, 6.388], [2.64, 4.182, 12.678], [2.77, 6.05, 5.562], [2.277, 4.682, 10.129], [8.828, 3.955, 5.611], [6.67, 3.954, 8.961], [2.35, 8.626, 5.68], [1.227, 9.735, 6.016], [0.105, 8.374, 12.709], [0.52, 5.442, 11.803], [7.623, 1.512, 6.121], [4.218, 8.198, 10.067], [9.323, 7.994, 6.335], [3.502, 4.496, 9.089], [2.025, 3.406, 5.3], [4.542, 7.228, 8.846], [2.175, 1.933, 7.351], [2.114, 5.298, 11.618], [8.658, 1.036, 10.533], [0.42, 1.648, 9.302], [5.018, 3.389, 13.064], [5.944, 7.46, 8.027], [6.15, 8.318, 6.647], [10.473, 2.547, 11.822], [9.502, 5.362, 11.161], [9.948, 7.91, 9.436], [2.77, 0.58, 9.58], [8.635, 5.38, 7.762], [1.447, 2.0, 5.893], [6.59, 9.964, 10.608], [6.243, 2.386, 10.927], [6.072, 9.82, 12.178], [10.226, 1.39, 10.719], [3.747, 4.035, 13.894], [1.71, 0.561, 5.173], [4.235, 3.111, 9.503], [4.981, 8.608, 12.409], [3.375, 7.465, 6.131], [9.518, 6.581, 5.552], [6.054, 2.248, 12.531], [7.717, 8.217, 6.227], [4.534, 5.706, 9.37], [3.365, 7.484, 7.756], [2.111, 4.739, 6.276], [0.924, 9.079, 11.559], [8.258, 4.146, 8.738], [6.875, 0.624, 7.287], [3.033, 4.495, 7.572], [9.944, 7.774, 7.841], [5.286, 0.754, 12.579], [3.222, 2.873, 14.877], [5.924, 9.937, 6.739], [8.842, 2.826, 7.986], [8.925, 8.994, 10.031], [4.935, 7.755, 5.676], [0.576, 4.932, 6.775], [10.242, 9.147, 5.646], [0.876, 8.311, 10.113], [7.988, 10.252, 9.792], [5.796, 2.683, 9.403], [5.98, 1.523, 8.279], [9.425, 6.571, 10.12], [3.674, 8.119, 11.574], [8.977, 4.156, 10.209], [8.587, 5.549, 12.49], [1.67, 0.915, 8.503], [10.326, 1.927, 6.016], [8.086, 10.448, 8.132], [3.0, 6.654, 11.866], [2.527, 9.216, 11.937], [9.572, 0.577, 14.575], [8.689, 8.566, 19.354], [1.457, 4.617, 23.823], [3.4, 1.334, 19.502], [8.462, 6.062, 22.293], [1.457, 1.05, 20.129], [5.004, 4.011, 16.791], [10.259, 7.22, 19.716], [8.177, 4.314, 16.596], [9.817, 6.265, 17.852], [6.705, 2.226, 21.817], [10.252, 2.038, 19.566], [1.45, 2.174, 23.76], [1.109, 8.45, 19.154], [3.206, 3.47, 23.399], [1.485, 6.181, 20.188], [6.707, 3.476, 23.403], [9.205, 1.575, 17.831], [4.96, 9.868, 23.819], [2.96, 2.954, 16.875], [10.204, 7.469, 21.802], [2.907, 7.567, 19.637], [8.651, 0.841, 20.111], [5.019, 0.845, 20.245], [8.068, 10.325, 18.471], [0.053, 1.102, 16.328], [6.71, 10.196, 22.006], [8.463, 9.874, 23.817], [4.932, 4.835, 18.726], [3.21, 4.94, 22.007], [1.973, 4.765, 16.612], [6.788, 7.633, 19.662], [10.206, 10.196, 21.996], [3.432, 9.363, 18.817], [3.205, 2.219, 21.811], [3.793, 1.128, 17.451], [4.96, 0.811, 22.297], [10.21, 8.723, 23.385], [1.458, 0.808, 22.285], [10.198, 2.223, 21.806], [10.407, 2.912, 15.227], [6.376, 9.25, 18.667], [6.605, 6.268, 18.128], [8.458, 2.181, 23.769], [4.96, 6.059, 22.296], [8.327, 7.871, 15.217], [3.211, 8.722, 23.389], [6.72, 7.474, 21.811], [3.213, 7.468, 21.807], [3.212, 10.192, 21.999], [4.954, 4.62, 23.827], [0.21, 6.334, 15.125], [4.945, 6.423, 20.142], [1.459, 7.426, 23.755], [3.579, 3.352, 18.939], [3.233, 9.63, 16.872], [8.23, 4.865, 18.608], [8.469, 7.43, 23.768], [6.709, 4.947, 22.014], [9.418, 9.763, 16.926], [8.458, 0.815, 22.291], [1.459, 6.054, 22.289], [2.888, 6.523, 16.115], [4.953, 2.177, 23.773], [3.574, 6.36, 18.015], [4.965, 7.427, 23.766], [8.459, 4.625, 23.824], [10.208, 4.941, 22.003], [4.281, 8.108, 15.973], [6.715, 8.724, 23.395], [10.205, 3.47, 23.395], [1.461, 9.868, 23.81], [2.849, 1.442, 11.651], [9.445, 7.03, 13.607], [0.511, 0.144, 11.45], [6.742, 2.701, 16.895], [7.9, 10.003, 15.074], [9.782, 3.908, 19.295], [7.27, 9.566, 13.185], [10.176, 7.896, 16.516], [1.771, 8.083, 16.555], [3.991, 5.492, 14.596], [6.631, 3.663, 18.873], [1.177, 2.321, 17.666], [10.381, 4.635, 16.343], [7.352, 2.296, 13.45], [6.248, 6.498, 15.691], [8.34, 6.189, 20.17], [1.74, 0.15, 16.042], [9.382, 2.345, 13.519], [6.971, 0.679, 16.62]]}, "structure_after_r2SCAN": {"cell_angstrom": [10.5, 10.5, 29.0], "elements": "Si O Si O O O O O O Si O O O O Si Si O Si O Si O O O O Si O Si Si O O Si O O Si Si Si O O O Si O Si O O O Si Si Si Si O O O O O O O O O O O Si Si O O Si O O Si O O O O O O O Hf Hf O O Hf O O O Hf O O Hf O Hf O O Hf O Hf O O Hf Hf O O Hf O O Hf O O O O Hf Hf Hf O O O O O Hf O Hf O O O O O O O O Hf Hf O O O Hf Hf Hf O O O O O O Hf Hf O Sr In O In In O O In O O O O In O Sr O O In O", "tags": "0001010000110101000111100111100111110110010100100001100100011101111000111121211111212121212121111122121121212222111221222221121112212212122212221111111111111111111", "positions_angstrom": [[9.522, 5.212, 6.395], [1.116, 10.161, 7.605], [8.882, 2.516, 6.388], [2.661, 4.096, 12.584], [2.77, 6.05, 5.562], [2.271, 4.704, 10.06], [8.828, 3.955, 5.611], [6.67, 3.954, 8.961], [2.35, 8.626, 5.68], [1.227, 9.735, 6.016], [0.082, 8.345, 12.744], [0.582, 5.476, 11.761], [7.623, 1.512, 6.121], [4.197, 8.195, 10.058], [9.323, 7.994, 6.335], [3.531, 4.486, 9.076], [2.025, 3.406, 5.3], [4.542, 7.228, 8.846], [2.175, 1.933, 7.351], [2.176, 5.255, 11.568], [8.674, 0.971, 10.566], [0.352, 1.575, 9.231], [5.106, 3.38, 12.726], [5.944, 7.46, 8.027], [6.15, 8.318, 6.647], [10.556, 2.516, 11.734], [9.544, 5.261, 11.139], [9.918, 7.847, 9.449], [2.735, 0.641, 9.632], [8.635, 5.38, 7.762], [1.447, 2.0, 5.893], [6.578, 9.9, 10.546], [6.391, 2.256, 10.839], [6.119, 9.74, 12.129], [10.247, 1.332, 10.686], [3.885, 3.892, 13.675], [1.71, 0.561, 5.173], [4.273, 3.124, 9.523], [4.982, 8.585, 12.386], [3.375, 7.465, 6.131], [9.518, 6.581, 5.552], [6.15, 2.178, 12.434], [7.717, 8.217, 6.227], [4.553, 5.706, 9.362], [3.365, 7.484, 7.756], [2.111, 4.739, 6.276], [0.904, 9.011, 11.564], [8.258, 4.146, 8.738], [6.875, 0.624, 7.287], [3.033, 4.495, 7.572], [9.944, 7.774, 7.841], [5.403, 0.692, 12.568], [3.483, 2.602, 14.544], [5.924, 9.937, 6.739], [8.842, 2.826, 7.986], [8.919, 8.955, 10.011], [4.935, 7.755, 5.676], [0.576, 4.932, 6.775], [10.242, 9.147, 5.646], [0.852, 8.201, 10.137], [7.994, 10.222, 9.784], [5.818, 2.668, 9.399], [5.98, 1.523, 8.279], [9.354, 6.529, 10.175], [3.68, 8.082, 11.571], [9.023, 4.091, 10.17], [8.763, 5.24, 12.562], [1.67, 0.915, 8.503], [10.326, 1.927, 6.016], [8.086, 10.448, 8.132], [3.05, 6.6, 11.86], [2.509, 9.142, 11.939], [9.693, 0.572, 14.248], [9.266, 8.094, 18.631], [1.983, 4.188, 23.476], [3.92, 0.823, 19.129], [8.988, 5.634, 21.945], [1.965, 0.683, 19.768], [5.43, 3.691, 16.396], [10.818, 6.821, 19.427], [8.655, 3.87, 16.298], [10.3, 5.803, 17.579], [7.232, 1.798, 21.47], [10.751, 1.628, 19.224], [1.977, 1.745, 23.413], [1.626, 8.199, 19.281], [3.732, 3.041, 23.052], [2.034, 5.776, 19.779], [7.233, 3.048, 23.056], [9.668, 1.208, 17.502], [5.486, 9.439, 23.472], [3.404, 2.595, 16.575], [10.73, 7.04, 21.454], [3.406, 7.284, 19.348], [9.191, 0.366, 19.765], [5.552, 0.456, 19.893], [8.508, 9.974, 18.108], [0.417, 0.846, 15.897], [7.236, 9.768, 21.659], [8.989, 9.446, 23.47], [5.332, 4.481, 18.36], [3.736, 4.512, 21.66], [2.468, 4.432, 16.466], [7.294, 7.2, 19.315], [10.733, 9.767, 21.648], [3.84, 9.111, 18.465], [3.731, 1.791, 21.464], [4.188, 0.755, 17.028], [5.486, 0.382, 21.95], [10.736, 8.294, 23.038], [1.984, 0.379, 21.937], [10.725, 1.794, 21.458], [10.886, 2.721, 14.879], [6.861, 8.875, 18.485], [7.084, 5.89, 17.758], [8.984, 1.752, 23.422], [5.486, 5.63, 21.949], [8.661, 7.474, 15.037], [3.738, 8.293, 23.042], [7.246, 7.046, 21.463], [3.74, 7.039, 21.46], [3.738, 9.764, 21.652], [5.48, 4.191, 23.48], [0.829, 6.052, 15.012], [5.48, 6.025, 19.795], [1.986, 6.998, 23.408], [4.067, 2.933, 18.57], [3.47, 9.33, 16.497], [8.642, 4.451, 18.291], [8.996, 7.002, 23.42], [7.235, 4.518, 21.666], [9.822, 9.512, 16.431], [8.984, 0.386, 21.944], [1.985, 5.625, 21.941], [3.04, 6.269, 15.879], [5.479, 1.748, 23.426], [4.053, 6.099, 17.676], [5.491, 6.998, 23.418], [8.986, 4.196, 23.477], [10.735, 4.512, 21.656], [4.422, 7.839, 15.566], [7.241, 8.296, 23.048], [10.732, 3.042, 23.048], [1.987, 9.439, 23.463], [2.796, 1.314, 11.837], [9.944, 6.628, 13.57], [0.517, 0.071, 11.407], [7.122, 2.354, 16.518], [8.321, 9.657, 14.783], [10.212, 3.489, 18.952], [7.338, 9.365, 13.056], [10.394, 7.557, 16.427], [2.012, 7.835, 16.616], [4.187, 5.304, 14.392], [7.019, 3.299, 18.532], [1.573, 2.002, 17.275], [10.913, 4.206, 16.275], [7.384, 2.327, 13.443], [6.449, 6.233, 15.376], [8.868, 5.826, 19.83], [2.064, -0.151, 15.505], [9.42, 2.464, 13.438], [7.366, 0.318, 16.386]]}, "run_times": ["melt and quench of 2 cells with the learned potential PET-MAD, 64 runs (163 atoms): 2,027 to 4,912 s each on 4 vCPUs (AMD EPYC, Intel Xeon).", "r²SCAN relaxation, 127 runs (163 atoms): 136 to 1,043 s each on 16 vCPUs (AMD EPYC, Intel Xeon).", "HSE06 single point, 4 runs (163 atoms): 420 to 833 s each on 16 vCPUs (AMD EPYC, Intel Xeon)."]}